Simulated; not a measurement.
{"formula": "La2Bi2Ti3O12", "space_group": "Fmm2", "property": "band gap", "method": {"name": "HSE06, without phonons or spin–orbit coupling, but for the values that name the coupling", "program": "dft", "known_error": "In our tests on 25 oxides of early transition metals to which it gave 2 to 4 eV, HSE06 missed the measured gap, mostly an edge of absorption, by 0.4 eV on average, and was usually too wide."}, "notes": ["The change that spin–orbit coupling makes to the gap is from HSE06 made self-consistent with it.", "Coordinates of k are in the reciprocal axes of the conventional cell."], "structure": {"cell": {"a": 5.429, "b": 33.075, "c": 5.439}, "sites": [["La", "8c", 0, 0.0651, 0], ["Bi", "8c", 0, 0.2115, 0.0832], ["Ti", "4a", 0, 0, 0.4989], ["Ti", "8c", 0, 0.1274, 0.5019], ["O", "8b", 0.25, 0.25, 0.2968], ["O", "8c", 0, 0.0583, 0.4973], ["O", "8c", 0, 0.181, 0.4877], ["O", "8d", 0.2509, 0, 0.7464], ["O", "16e", 0.2497, 0.115, 0.2479]], "relaxed_in": "r²SCAN", "starting_structure": "a calculated one from the Alexandria database"}, "values": {"band_gap_eV": 3.48, "gap_type": "indirect", "valence_top_at": "zone-boundary point k = (0.5, 0.5, 0.5)", "conduction_bottom_at": "zone-boundary point k = (0, 1, 0)", "least_direct_gap_eV": 3.76, "least_direct_gap_at": "Γ", "band_gap_with_spin_orbit_eV": 3.49, "least_direct_gap_with_spin_orbit_eV": 3.76}, "ground_state": {"method": "r²SCAN", "program": "dft", "energy_above_hull_meV_per_atom": 0, "band_gap_eV": 2.54, "band_gap_with_spin_orbit_eV": 2.55, "magnetic_order": "none"}, "run_times": {"this_property": ["HSE06 single point with band energies, 2 runs (19 atoms): 28 s (18 k-points, bands at 3 k-points) and 55 s (49 k-points, bands at 6 k-points) on 16 vCPUs (AMD EPYC).", "HSE06+SOC single point with band energies (19 atoms, 18 k-points, bands at 3 k-points): 3.8 min on 16 vCPUs (AMD EPYC).", "Together these used 82 vCPU-minutes."]}}